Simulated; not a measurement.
{"formula": "C2H10Cl2N2", "space_group": "P2_1/c", "property": "effective masses", "method": {"name": "r²SCAN+rVV10 without spin–orbit coupling or phonons, as the bare bands' conductivity masses, averaged over each edge's carriers at 300 K", "program": "The DFT code and BoltzTraP2 26.3.1", "known_error": "We have no test on crystals of molecules, whose masses depend strongly on the functional, and whose real carriers often hop as small polarons."}, "notes": ["A carrier's mass is the harmonic mean over directions.", "The distance to the next band is the least at one k-point, among the states within 0.1 eV of the edge.", "Coordinates of k are in the reciprocal axes of the conventional cell.", "The remaining notes are on the crystal's structure and ground state.", "In a crystal of molecules, the gap in r²SCAN+rVV10 was typically 35 to 45% narrower than by G₀W₀ in our tests."], "structure": {"cell": {"a": 4.311, "b": 6.834, "c": 9.914, "beta": 90.92}, "sites": [["C", "4e", 0.1156, 0.0764, 0.0242], ["H", "4e", 0.1064, 0.1489, 0.6166], ["H", "4e", 0.1818, 0.7028, 0.3346], ["H", "4e", 0.195, 0.6893, 0.9887], ["H", "4e", 0.2525, 0.132, 0.9407], ["H", "4e", 0.2689, 0.0174, 0.1029], ["N", "4e", 0.0505, 0.7452, 0.417], ["Cl", "4e", 0.4191, 0.5801, 0.1705]], "relaxed_in": "r²SCAN+rVV10", "starting_structure": "a measured one from the Crystallography Open Database"}, "values": {"electron_mass_mₑ": 0.77, "electron_masses_by_direction_mₑ": {"at 7° from the normal to the bc plane": 0.58, "along b": 0.8, "at 7° from c": 1.1}, "electron_density_of_states_mass_mₑ": 1.2, "effective_density_of_conduction_states_at_300_K_per_cm3": 3.4e+19, "conduction_bottom_at": "near k = (0, 0.25, 0)", "distance_to_the_next_conduction_band_eV": 0.52, "hole_mass_mₑ": 1.7, "hole_masses_by_direction_mₑ": {"at 4° from c": 0.98, "along b": 2.7, "at 4° from the normal to the bc plane": 2.9}, "hole_density_of_states_mass_mₑ": 1.8, "effective_density_of_valence_states_at_300_K_per_cm3": 6.1e+19, "valence_top_at": "zone-boundary point k = (0.5, 0, 0)", "distance_to_the_next_valence_band_eV": 0.07}, "ground_state": {"method": "r²SCAN+rVV10", "program": "dft", "energy_above_hull_meV_per_atom": 80, "magnetic_order": "none"}, "run_times": {"this_property": ["r²SCAN+rVV10 single point with band energies, 7 runs (32 atoms, 36 k-points): from 6 s (bands at 1 k-point) to 19 s (bands at 320 k-points) on 16 vCPUs (AMD EPYC), summing to 76 s.", "BoltzTraP2, band interpolation and Boltzmann transport (32 atoms, 8 bands, 626 irreducible k-points): 19 s on 4 vCPUs (AMD EPYC).", "Together these used 22 vCPU-minutes."]}}